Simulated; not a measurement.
{"formula": "RbIn2Sn2Br7", "space_group": "Imm2", "property": "refractive index and optical absorption", "method": {"name": "r²SCAN+rVV10 by independent particles, moved to HSE06's gap, without excitons, local fields, phonons or spin–orbit coupling", "program": "dft", "known_error": "In our tests on 54 crystals with direct gaps over 1.2 eV, it missed the refractive index measured below the gap by 3% on average, while Abbe numbers were about a quarter too high, and absorption near the edge was often only half the measured."}, "notes": ["The onsets share the error of HSE06's gap. In our tests on 31 oxides and halides of Zn, Cd, Ga, In, Ge, Sn or Sb, HSE06's gap was nearly always narrower than the measured one, by 0.55 eV on average.", "If this is a halide perovskite, its gap with the coupling is far too narrow: in our tests by 0.5 eV with germanium, and in static cubic cells by 1.1 to 2.1 with tin and 1.5 with lead.", "Coordinates of k are in the reciprocal axes of the conventional cell.", "The remaining notes are on the crystal's structure and ground state.", "The gap of a halide in r²SCAN+rVV10 is typically 25 to 35% too narrow, by our tests.", "With spin–orbit coupling a gap in r²SCAN+rVV10 is usually too narrow, so it needn't be nearer the real one than the gap without."], "caution": "Some of these results are doubtful; see the notes after them.", "structure": {"cell": {"a": 5.79, "b": 23.911, "c": 6.365}, "sites": [["Rb", "2a", 0, 0, 0], ["In", "4d", 0, 0.2894, 0.4435], ["Sn", "4d", 0, 0.3844, 0.0542], ["Br", "2b", 0, 0.5, 0.1606], ["Br", "4d", 0, 0.1149, 0.5809], ["Br", "4d", 0, 0.2624, 0.9008], ["Br", "4d", 0, 0.4132, 0.6438]], "relaxed_in": "r²SCAN+rVV10", "starting_structure": "a calculated one from the Alexandria database"}, "values": {"refractive_index_at_long_wavelengths": 2.37, "electronic_permittivity": 5.62, "refractive_index_at_589_nm": 2.91, "refractive_index_at_589_nm_by_polarisation": {"along a": 3.03, "along b": 2.79, "along c": 2.92}, "birefringence_at_long_wavelengths": 0.165, "birefringence_at_589_nm": 0.236, "abbe_number": null, "onset_of_direct_absorption_at_1_per_μm_eV": 1.93, "onset_above_band_gap_eV": 0.0, "onset_of_direct_absorption_at_10_per_μm_eV": 2.29, "direct_absorption_at_589_nm_per_μm": 5.6, "efficiency_of_an_ideal_solar_cell_0.5_μm_thick_by_direct_absorption_percent": 24.1}, "ground_state": {"method": "r²SCAN+rVV10", "program": "dft", "energy_above_hull_meV_per_atom": 78, "magnetic_order": "none"}, "notes_on_the_results": {"notes": ["Every transition is moved up by 0.30 eV, which makes the least direct gap 1.93 eV, as in HSE06. That is also its band gap.", "The transition across r²SCAN+rVV10's least direct gap, at the zone-boundary point k = (0.5, 0.5, 0.5), is allowed: its Kane energy 2|p|²/m is 1.90 eV, as a mean over polarisations (5.4 along a, 0.27 along b and 0.00 along c).", "Some polarisation reaches 1 per μm at 1.93 eV, and at 2.06 eV all of them do, a spread of 0.13 eV. By axis, it is first reached at 1.93 eV along a, 2.06 eV along b and 2.03 eV along c.", "Up to 9 eV, the mean ε₂, smoothed by 0.1 eV, has peaks of 5.5 at 3.3 eV, 5.2 at 4.8 eV and 3.1 at 7.5 eV.", "Light of 589 nm lies above the direct gap, so the index there is the real part of a complex one, which we haven't tested and which can change fast with the wavelength. The mean index doesn't rise from 656 nm to 486, where it is 2.82 and 2.80, so it has no Abbe number.", "Sunlight (AM1.5G) offers 16.3 mA/cm² above the band gap of 1.93 eV, of which a film 500 nm thick on a mirror, with no reflection at its front, absorbs 16.1. With only the radiative loss of a perfect absorber with that gap, a film's efficiency would be 24.1%.", "Spin–orbit coupling, which is left out, narrows the least direct gap by 0.18 eV, and may move the onsets by as much. The absorption at 589 nm could then be much stronger."]}, "run_times": {"this_property": ["HSE06 single point with band energies (12 atoms, 25 k-points, bands at 4 k-points): 34 s on 16 vCPUs (Intel Xeon).", "r²SCAN+rVV10 single point with independent-particle optics (12 atoms, 48 k-points, 24-point k-mesh for the optics, 131 bands, k·p interpolation between the k-points): 1.8 min on 4 vCPUs (Intel Xeon).", "r²SCAN+rVV10 single point with independent-particle optics (12 atoms, 48 k-points, 1 k-point for the optics, 26 empty bands): 94 s on 4 vCPUs (Intel Xeon).", "Together these used 22 vCPU-minutes."]}}